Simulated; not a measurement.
{"formula": "Ta6PtSn", "space_group": "Pm-3", "property": "a calculation that gave no result", "of": {"calculation": "magnetocrystalline anisotropy", "settings": {"functional": "r2SCAN", "self-consistent": false}}, "method": {"name": "magnetocrystalline anisotropy, for the crystal as relaxed in r²SCAN", "program": "dft"}, "notes": ["The remaining notes are on the crystal's structure and ground state.", "r²SCAN puts grey tin, the reference for Sn, about 0.1 eV per atom too far below white tin, the metal (against the real difference in Mehl et al., arXiv:2010.07168). So a metal's formation energy can be about 0.1 eV too high for each Sn atom, as our fit to measured intermetallics also finds, with a wide scatter. That changes its energy above the hull only where elemental Sn is a competing phase."], "caution": "The crystal's structure or ground state is in some doubt; see the notes after the results.", "structure": {"cell": {"a": 5.229}, "sites": [["Ta", "6f", 0.2463, 0, 0.5], ["Pt", "1a", 0, 0, 0], ["Sn", "1b", 0.5, 0.5, 0.5]], "relaxed_in": "r²SCAN", "starting_structure": "a calculated one from the Open Quantum Materials Database"}, "ground_state": {"method": "r²SCAN", "program": "dft", "energy_above_hull_meV_per_atom": 58, "magnetic_order": "ferromagnetic", "kind_of_order_is_decided_in_this_method": false}, "notes_on_the_results": {"notes": ["No orbital moments are given, since the spins' response to spin–orbit coupling could not be solved. By its cubic symmetry the crystal has no anisotropy of second order.", "The remaining notes are on the crystal's structure and ground state.", "The magnetic order is undecided, since the lowest states are too close to rank with confidence. DFT often gives a metal weak moments that the real one lacks, so this one's may not be real.", "The moments vanish in a run with spin–orbit coupling, so the magnetic order that is given may exist only without it."]}, "run_times": {"this_calculation": ["r²SCAN single point with force-theorem magnetic anisotropy, stopped by an error (8 atoms, 250 k-points, spin-polarised): 19 s on 16 vCPUs (AMD EPYC)."]}}